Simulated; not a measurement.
{"formula": "TiFeRuSi", "space_group": "F-43m", "property": "point defect", "of": {"defect": "Ti vacancy"}, "method": {"name": "DD-RSH-CAM supercell at one k-point, with the atoms held where r²SCAN left them after a search in PBEsol, and corrected for its size", "program": "VASP 6.6.1, with our DFT code for the band gap and the permittivities, and pydefect 0.10.1 for the correction"}, "notes": ["The remaining notes are on the crystal's structure and ground state.", "r²SCAN puts the magnetic metals Cr, Fe and Co too low in energy beside many of their compounds, so one that has been made can seem unstable, most of all where that element is among its competing phases.", "In an intermetallic compound, boride, carbide or silicide of a transition metal, the gap in r²SCAN can be too wide as well as too narrow."], "caution": "Some of these results are doubtful; see the notes after them.", "structure": {"cell": {"a": 5.821}, "sites": [["Ti", "4a", 0, 0, 0], ["Fe", "4c", 0.25, 0.25, 0.25], ["Ru", "4d", 0.75, 0.75, 0.75], ["Si", "4b", 0.5, 0.5, 0.5]], "relaxed_in": "r²SCAN", "starting_structure": "a calculated one from the Open Quantum Materials Database"}, "values": {"stable_charges": null, "transition_levels": null}, "ground_state": {"method": "r²SCAN", "program": "our DFT code", "energy_above_hull_meV_per_atom": 39, "magnetic_order": "none"}, "notes_on_the_results": {"notes": ["Charges from +2 to −4 were calculated, in a supercell of 64 atoms whose images lie 10.1 Å apart. There, at one mean-value k-point, away from Γ, VASP relaxed 19 defect structures with PBEsol, and then, with r²SCAN, the best at each charge that the defect held. A relaxation stops, often at its first step in the second functional, once it is predicted to gain under 4 meV more in the first or 8 meV in the second, and that gain is counted. One that runs out of steps may have up to 50 meV left. The size correction (after Kumagai and Oba) uses a static permittivity of 52.", "VASP then ran DD-RSH-CAM on five of the defect's structures and on the perfect cell, with the atoms held. Those are the states that were stable in r²SCAN or might become so, and the hybrid hasn't tested any other charge. The valence-band top is the perfect cell's highest level, moved by r²SCAN's step from its k-point to the true top, and the gap of 1.2 eV is DD-RSH-CAM's by our DFT code. DD-RSH-CAM's share of exact exchange falls from 100% at short range to 4% at long range, which is the inverse of the crystal's electronic permittivity, and is half way between at 0.3 Å. Where a band edge is made of d levels whose shell isn't full, DD-RSH-CAM's gap can be far too wide: by 1 to 3 eV in the monoxides from MnO to NiO (Liu et al., 2020, J. Phys.: Condens. Matter 32, 015502). In our tests it is 0.7 eV too wide in TiO₂, whose shell is empty, and in LiCoO₂, whose cobalt has no moment, it is 6.5 eV where HSE06 gives 4.2.", "Its levels in DD-RSH-CAM aren't settled, since not every run finished soundly.", "Counting from the valence-band top, the study from r²SCAN's energies, in HSE06's gap of 1.4 eV, has (0/−1) at 0.47 eV; (−1/−2) at 0.55 eV; (−2/−4) unsettled at 0.73 eV. That puts (0/−1) 0.90 eV and (−1/−2) 0.82 eV below HSE06's conduction-band bottom. Not all of that study's levels are settled.", "These further numbers aren't settled. By DD-RSH-CAM's own states, at +2, −1 and −4, the charge is −1 throughout the gap."], "on_the_method": {"known_error": "This sort of defect wasn't checked systematically, but donors' levels deeper than 0.1 eV were 0.4 eV from measured ones on average, and anion vacancies' 0.2 eV."}}, "run_times": {"this_property": ["Our DFT code, r²SCAN DFPT permittivity and Born charges with their ground state (4 atoms, 9×9×9 k-mesh, further k-points of its own for the field's response): 26 s on 4 vCPUs (Intel Xeon).", "Our DFT code, RPA@r²SCAN dielectric matrix at one q-point with its ground state (4 atoms, 2×2×2 k-mesh, 443 empty bands, 150 eV screening cutoff): 5 s on 4 vCPUs (Intel Xeon).", "Our DFT code, DD-RSH-CAM single point (4 atoms, 7×7×7 k-mesh): 13 s on 16 vCPUs (AMD EPYC).", "Our DFT code, DD-RSH-CAM's screened stand-in single point with band energies (4 atoms, 7×7×7 k-mesh, bands at 2 k-points): 28 s on 16 vCPUs (AMD EPYC).", "Our DFT code, r²SCAN single point (4 atoms, 6×6×6 k-mesh): 5 s on 4 vCPUs (AMD EPYC).", "Our DFT code, HSE06 single point with band energies (4 atoms, 7×7×7 k-mesh, bands at 2 k-points): 20 s on 16 vCPUs (AMD EPYC).", "Our DFT code, r²SCAN single point with band energies (4 atoms, 7×7×7 k-mesh, bands at 4 k-points): 5 s on 4 vCPUs (AMD EPYC).", "Our DFT code, r²SCAN DFPT Γ-point phonons, permittivity and Born charges with their ground state (4 atoms, 9×9×9 k-mesh, further k-points of its own for the field's response): 31 s on 4 vCPUs (AMD EPYC).", "pydefect, finite-size charge corrections, 25 runs: 2 to 3 s each on 4 vCPUs, summing to 58 s.", "Its runs, timed or not, include those on the perfect crystal, and the semilocal search for the defect's structures."]}}